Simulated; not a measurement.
{"material": "I4/mcm Fe₂B(001) on Fm-3m Pb(100)", "family": "joints between two conductors", "design": {"substrate": "Pb", "film": "Fe2B", "fit": 1}, "method": "One abrupt interface between two stoichiometric slabs in vacuum, at 0 K, with the film strained to the substrate. Indices are on the axes of each space group's standard setting. Each crystal was relaxed beforehand in r²SCAN+rVV10 in VASP. The learned potential PET-MAD ranked its faces and endings, and with D3 chose the arrangement, and but for magnetic metals and some other magnets set the film's thinning and inner displacements and each slab's far face, which DFT holds as they are. r²SCAN+rVV10 in our DFT code (PAW, 480 eV, dipole correction) relaxed up to 6 Å on each side of the interface, and the same atoms of each slab alone, for up to three pairs of endings. The values are those of the pair with the highest work of separation less the cost of its two cuts, which is the potential's less what the bare slabs gain in DFT.", "check_against_measurements": {"summary": "The works were compared with published values for 30 pairs. The 6 pairs of solid elements, whose values rest on estimated surface energies, were 0.27 J/m² off (root mean square), but the 24 of a metal on a carbide, nitride or boride, mostly measured as liquid drops and then raised by 28% (the median by which the solid metals' calculated surface energies exceed their liquids' measured surface tensions), were 1.3 J/m² too high on average, and their differences hardly beat predicting none (1.15 against 1.26 J/m²). The work functions of 41 faces, nearly all of elements, were 0.31 eV off, and 0.11 eV too low on average. Works between other compounds, and the distance, are unchecked. About a fifth of the library was added after this comparison: most of its magnets, ordered alloys and semimetals, every crystal of over 24 atoms, and those with Pr, Nd or a noble gas.", "properties": {"work of separation": {"bar": "missed, with an error in a change of 1.18 J/m², against a bar of 0.45 and 1.44 for predicting no change", "least_change_taken_as_resolved": "1.45 J/m²"}, "contact potential": {"bar": "missed, with an error in a change of 0.41 eV, against a bar of 0.30 and 0.82 for predicting no change", "least_change_taken_as_resolved": "0.45 eV"}}}, "warnings": ["Nothing tests how far the two crystals would react in time, or whether this interface could be grown. Other faces, endings or oxygen contents can give very different values."], "substrate": {"formula": "Pb", "space_group": "Fm-3m", "lattice_lengths_A": [4.963, 4.963, 4.963], "face": "(100)", "cells_in_the_ending": 1, "outer_planes_before_relaxing": "Pb, Pb at 2.5 Å", "bare_work_function_eV": 3.85}, "film": {"formula": "Fe2B", "space_group": "I4/mcm", "lattice_lengths_A": [5.081, 5.081, 4.226], "face": "(001)", "cells_in_the_ending": 1, "outer_planes_before_relaxing": "B₂, Fe₄ at 1.1 Å, B₂ at 2.1 Å", "on_the_relaxed_bare_face": "each element's outermost atom lies at a depth of 0.0 Å for B and 0.7 Å for Fe", "note": "The lattice lengths are the unstrained crystal's, and the bare levels the strained film's.", "bare_work_function_eV": 5.36}, "fit": "1 cell of Fe₂B(001) on 2 of Pb(100), with [100] along [001], in 24.6 Å² and 46 atoms; the film is strained by −2.3% and −2.3% in the plane and +2.6% along its normal", "values": {"work_of_separation_J_per_m2": 1.84, "shortest_distance_across_A": 2.77, "contact_potential_eV": 1.52}, "standard_errors": {"work_of_separation_J_per_m2": 0.06, "contact_potential_eV": 0.02}, "definitions": {"work_of_separation_J_per_m2": "The energy to part the interface into two relaxed slabs, with the film still strained.", "shortest_distance_across_A": "The shortest distance between an atom of the substrate and one of the film.", "contact_potential_eV": "The film's work function less the substrate's, on the bare faces that join.", "standard_errors": "Rough allowances for tied endings, a field in a slab, charge in r²SCAN's bands or a semimetal's gap on the k-mesh. They aren't statistical, and leave out the method's own error."}, "search": ["the learned potential PET-MAD, with D3's dispersion, relaxed 30 placings of 3 pairs of endings, and has a work of separation of 2.61 J/m² for this one", "Fe₂B ends, before relaxing and in one cell of its face, in B₂, Fe₄ at 1.1 Å, B₂ at 2.1 Å", "the potential has no spin, and was given Cr in place of Fe", "in the search, ferromagnetic Fe₂B kept its bulk's structure throughout"], "other_endings": ["in the same DFT with Fe₂B ending in B, Fe₄ at 1.1 Å, B₂ at 2.1 Å (the cut goes through a plane of B₂, and leaves it partly filled, with B), which ranks 0.25 J/m² behind: contact potential +1.48 eV and work of separation 1.95 J/m², with a bare work function of 5.33 eV for Fe₂B and Fe–Pb nearest across (its joined cell's furthest atom, of B, moved 0.30 Å)", "in the same DFT with Fe₂B ending in Fe₄, B₂ at 1.1 Å, Fe₄ at 2.1 Å, which ranks 0.36 J/m² behind: contact potential +1.10 eV and work of separation 2.25 J/m², with a bare work function of 4.95 eV for Fe₂B and Fe–Pb nearest across (its joined cell's furthest atom, of Pb, moved 0.15 Å)", "another pair of endings ties with the first, in this ranking or in the potential's alone, so its values could have come first"], "bonding": "shortest distance across 2.77 Å (Fe–Pb, the film's atom first); contacts within 1.17 times their covalent radii and 0.7 Å of both atoms' shortest: Fe–Pb 16.2 per nm² at 2.77–2.88 Å", "structure": {"cell_A": [[3.509, 3.509, 0.0], [-3.509, 3.509, 0.0], [0.0, 0.0, 38.4]], "symbols": "Pb Pb Pb Pb Pb Pb Pb Pb Pb Pb Fe Fe Fe Fe B B Fe Fe Fe Fe B B Fe Fe Fe Fe B B Fe Fe Fe Fe B B Fe Fe Fe Fe B B Fe Fe Fe Fe B B", "substrate_atoms": 10, "positions_from_the_learned_potential_A": [[-0.0, 7.01, 7.41], [1.75, 1.75, 9.78], [0.0, 0.0, 12.35], [-1.75, 5.25, 14.71], [3.41, 3.5, 17.58], [-0.0, 3.51, 7.41], [1.75, 5.26, 9.78], [-0.0, 3.51, 12.35], [-1.74, 1.76, 14.71], [0.04, 3.59, 17.58], [0.18, 4.59, 30.99], [0.18, 2.25, 30.99], [2.52, 3.42, 30.99], [-2.16, 3.42, 30.99], [-1.57, 5.17, 29.9], [-1.57, 1.67, 29.9], [0.18, 1.08, 28.82], [0.18, 5.76, 28.82], [-0.99, 3.42, 28.82], [1.35, 3.42, 28.82], [-1.57, 1.67, 27.74], [-1.57, 5.17, 27.74], [0.18, 4.59, 26.65], [0.18, 2.25, 26.65], [2.52, 3.42, 26.65], [-2.16, 3.42, 26.65], [-1.57, 5.17, 25.57], [-1.57, 1.67, 25.57], [0.18, 1.08, 24.49], [0.18, 5.76, 24.49], [-0.99, 3.42, 24.49], [1.35, 3.42, 24.49], [-1.57, 1.67, 23.4], [-1.57, 5.17, 23.4], [0.18, 4.59, 22.32], [0.18, 2.25, 22.32], [2.52, 3.42, 22.32], [-2.16, 3.42, 22.32], [-1.57, 5.17, 21.24], [-1.57, 1.67, 21.24], [0.18, 1.08, 20.15], [0.18, 5.76, 20.15], [-0.99, 3.42, 20.15], [1.35, 3.42, 20.15], [-1.57, 1.67, 19.07], [-1.57, 5.17, 19.07]], "relaxed_positions_A": [[-0.0, 7.01, 7.41], [1.75, 1.75, 9.78], [0.0, 0.0, 12.35], [-1.77, 5.22, 14.76], [3.41, 3.51, 17.56], [-0.0, 3.51, 7.41], [1.75, 5.26, 9.78], [0.0, 3.51, 12.35], [-1.73, 1.79, 14.76], [0.03, 3.59, 17.55], [0.18, 4.59, 30.93], [0.18, 2.25, 30.93], [2.52, 3.42, 30.93], [-2.15, 3.42, 30.93], [-1.57, 5.17, 29.84], [-1.57, 1.66, 29.84], [0.18, 1.08, 28.76], [0.18, 5.76, 28.76], [-0.99, 3.42, 28.76], [1.35, 3.42, 28.76], [-1.57, 1.66, 27.68], [-1.57, 5.17, 27.68], [0.18, 4.59, 26.59], [0.18, 2.25, 26.59], [2.52, 3.42, 26.59], [-2.15, 3.42, 26.59], [-1.57, 5.17, 25.51], [-1.57, 1.66, 25.51], [0.18, 1.08, 24.43], [0.18, 5.76, 24.43], [-0.99, 3.42, 24.43], [1.35, 3.42, 24.43], [-1.57, 1.66, 23.36], [-1.57, 5.17, 23.36], [0.18, 4.59, 22.27], [0.18, 2.25, 22.27], [2.52, 3.42, 22.27], [-2.16, 3.42, 22.28], [-1.57, 5.18, 21.21], [-1.57, 1.66, 21.21], [0.19, 1.11, 20.11], [0.19, 5.73, 20.1], [-1.02, 3.42, 20.11], [1.37, 3.42, 20.1], [-1.57, 1.67, 19.3], [-1.57, 5.17, 19.3]], "largest_force_eV_per_A": 0.054}, "run_times": ["structure search with the learned potential PET-MAD and D3 (46 atoms): 136 s on 16 vCPUs (AMD EPYC).", "r²SCAN+rVV10 relaxation of a slab in our DFT code, 7 runs (10 to 46 atoms): 29 to 540 s each on 16 vCPUs (Intel Xeon).", "r²SCAN+rVV10 single point of a slab in our DFT code, 7 runs (10 to 46 atoms): 16 to 272 s each on 16 vCPUs (Intel Xeon)."]}